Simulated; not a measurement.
{"formula": "Mg6Sn2Ge", "space_group": "P-3m1", "property": "relaxed structure and formation energy", "method": {"name": "r²SCAN", "program": "dft", "known_error": "On alloys and other crystals with few anions or none in our tests, it missed measured formation enthalpies by 0.05 eV per atom and volumes by 1.5% on average. Its competing phases and elements may have used any of our builds. Put on one zero, their energies agreed within 0.13 meV per atom in nine of ten, but about one magnetic run in fifty ended in another state."}, "notes": ["A learned potential took the relaxation's first steps, and DFT finished it. No distortion of lower symmetry was looked for, except any that an order of spins or orbitals brings, so the crystal may be unstable against one.", "The values with spin–orbit coupling rest on a further run, with no atom moved. All the others leave it out.", "The hull is built from a list of measured and predicted phases of these elements, in the same method. Most of those were relaxed by a learned potential and then loosely by DFT, which in a few left the potential's cell as it was.", "A label such as Mg1 counts that element's sites, in the structure's order.", "The formation energy is relative to hcp Mg, grey Sn and diamond Ge.", "Our list of phases has no other structure of this formula, so none was compared.", "The relaxed crystal is itself among the listed phases, one from the Materials Project.", "With spin–orbit coupling a gap in r²SCAN is usually too narrow, so it needn't be nearer the real one than the gap without."], "caution": "Some of these results are doubtful; see the notes after them.", "values": {"formation_energy_eV_per_atom": -0.277, "energy_above_hull_meV_per_atom": 14, "cohesive_energy_eV_per_atom": 2.57, "band_gap_eV": 0.26, "gap_is_direct": false, "least_direct_gap_eV": 0.62, "density_g_per_cm3": 3.46, "volume_Å3_per_atom": 24.34, "magnetic_order": "none", "formation_energy_with_spin_orbit_eV_per_atom": -0.278, "band_gap_with_spin_orbit_eV": 0.11, "least_direct_gap_with_spin_orbit_eV": 0.47, "dimensions_of_bonding": 3, "is_polar": false, "nearest_neighbours_Å": {"Mg–Ge": 2.75, "Mg–Sn": 2.88}, "neighbours": {"Mg1": "1 Ge at 2.75 Å, 3 Sn at 2.90 Å and 6 Mg (3 at 3.30 and 3 at 3.37 Å)", "Mg2": "3 Ge at 2.85 Å, 1 Sn at 2.91 Å and 6 Mg (3 at 3.22 and 3 at 3.30 Å)", "Mg3": "4 Sn (3 at 2.88 and 1 at 2.93 Å) and 6 Mg (3 at 3.34 and 3 at 3.37 Å)", "Sn": "8 Mg at 2.88 to 2.93 Å [cube]", "Ge": "8 Mg (2 at 2.75 and 6 at 2.85 Å) [cube]"}, "lowest_mixture_of_other_formulas": [{"formula": "Mg2Sn", "space_group": "Fm-3m", "share_of_atoms": 0.667, "formation_energy_eV_per_atom": -0.26, "structure_is_from": "the Materials Project"}, {"formula": "Mg2Ge", "space_group": "Fm-3m", "share_of_atoms": 0.333, "formation_energy_eV_per_atom": -0.351, "structure_is_from": "the Materials Project"}], "energy_above_that_mixture_meV_per_atom": 14}, "structure": {"cell": {"a": 4.695, "c": 11.47}, "sites": [["Mg", "2c", 0, 0, 0.24], ["Mg", "2d", "1/3", "2/3", 0.076], ["Mg", "2d", "1/3", "2/3", 0.5848], ["Sn", "2d", "1/3", "2/3", 0.3293], ["Ge", "1a", 0, 0, 0]], "relaxed_in": "r²SCAN", "before_relaxation": {"source": "a calculated one from the Materials Project", "space_group": "P-3m1", "cell": {"a": 4.692, "c": 11.466}, "sites": [["Mg", "2c", 0, 0, 0.2398], ["Mg", "2d", "1/3", "2/3", 0.0766], ["Mg", "2d", "1/3", "2/3", 0.5848], ["Sn", "2d", "1/3", "2/3", 0.3294], ["Ge", "1a", 0, 0, 0]]}}, "notes_on_the_results": {"notes": ["With a gap as narrow as this crystal's, r²SCAN can put the wrong valley lowest, as it does in Ge.", "No moments survive from a start with parallel spins.", "The band gap is indirect, from Γ to M. The least direct gap lies at Γ.", "In r²SCAN, a gap as narrow as this crystal's is often half the real one, or less."]}, "run_times": {"relaxation_and_ground_state": ["r²SCAN single point, 5 runs (9 atoms): from 4 s (81 k-points) to 16 s (50 k-points, spin-polarised) on 4 vCPUs, summing to 40 s.", "r²SCAN relaxation (9 atoms, 72 k-points, 5 steps): 10 s on 4 vCPUs (Intel Xeon Platinum 8488C).", "r²SCAN single point with band energies, 2 runs (9 atoms, 144 k-points): 5 s (bands at 8 k-points) and 9 s (bands at 70 k-points) on 4 vCPUs (Intel Xeon 6975P-C).", "r²SCAN+SOC single point with band energies (9 atoms, 81 k-points, bands at 9 k-points): 11 s on 4 vCPUs (AMD EPYC).", "r²SCAN+SOC single point with band energies (9 atoms, 81 k-points, with a search for the band edges over many further k-points): 6 s on 16 vCPUs (AMD EPYC).", "Together these used 6.6 vCPU-minutes."]}}